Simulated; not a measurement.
{"material": "Al₃Sc(111) on Pd₂Si(11−21) (Fe₂P structure)", "family": "metal films on ceramics with which they would react", "design": {"metal": "Al3Sc(111)", "substrate": "Pd2Si(11-21)"}, "interface": "Al₃Sc(111) on Pd₂Si(11−21) (Fe₂P structure)", "metal_structure": "L1₂", "model": "A clean film on a clean face, at 0 K. It is strained to a common cell with at least six of its atoms to a layer, and never to a smaller one or a multiple of that, even where the two lattices match, so it usually meets the face at many different sites. The work of adhesion is the work to part them, or twice the metal's surface energy if that is less. The contact angle follows from it by the Young–Dupré equation.", "method": "r²SCAN+rVV10 with PAW at 450 eV, in the DFT code. The learned potential PET-MAD searched for the face's reconstruction and the film's placing, and DFT relaxed the lowest that it found, with the ceramic's lower half held and the film's outer layers rigid. There is no dipole correction. Each material's crystal and surface energy, and an insulator's band edges, were calculated once beforehand, and aren't among this design's timed runs.", "check_against_measurements": {"summary": "This method failed its check. On 45 pairs that would react, changes in the work of adhesion were 1.3 J/m² from those of liquid drops, mostly read at second hand, where 0.45 was allowed and predicting none gives 0.94. Under half of the large changes had the right sign. The drops' works were divided by 0.78, for temperature. A real drop lies on the products of its reaction, while this film lies on the unreacted crystal. The angle was not scored, and the height and any barrier are unchecked.", "properties": {}}, "known_limit": "The work to part is the strained film's, while the metal's surface energy is the unstrained one. The contact angle, the cap on the work of adhesion and any interface energy therefore mix the two, and may be biased where the strain changes the film's area by over 5%, as it does in this cell. The size of that bias wasn't calculated.", "warnings": ["The film is perfectly ordered, and none of its elements is let gather at a face. Its contact angle is only formal."], "work_of_adhesion_J_per_m2": 2.86, "work_to_part_J_per_m2": 2.86, "work_to_part_before_sides_relax_J_per_m2": 3.17, "work_to_part_by_PET_MAD_J_per_m2": 2.45, "given_back_as_sides_relax_J_per_m2": {"film": 0.09, "ceramic": 0.22}, "contact_angle_degrees": 25, "metal_surface_energy_J_per_m2": 1.5, "ceramic_surface_energy_mean_of_both_faces_J_per_m2": 1.76, "first_layer_above_highest_ceramic_atom_angstrom": 2.07, "first_layer_to_nearest_ceramic_atom": {"Al–Si": {"least_angstrom": 2.48, "mean_angstrom": 2.9, "film_atoms": 12, "film_atoms_near_the_least": 6, "near_means_within_angstrom": 0.35}, "Al–Pd": {"least_angstrom": 2.48, "mean_angstrom": 2.62, "film_atoms": 12, "film_atoms_near_the_least": 12, "near_means_within_angstrom": 0.35}, "Sc–Si": {"least_angstrom": 2.73, "mean_angstrom": 3.07, "film_atoms": 4, "film_atoms_near_the_least": 3, "near_means_within_angstrom": 0.35}, "Sc–Pd": {"least_angstrom": 2.81, "mean_angstrom": 2.89, "film_atoms": 4, "film_atoms_near_the_least": 4, "near_means_within_angstrom": 0.35}}, "in_the_top_angstrom_of_a_cell_of_the_bare_face": "3 Si and 6 Pd", "area_angstrom2": 106.2, "film_principal_strains": [-0.0302, -0.0499], "angle_as_laid_between_film_shortest_in_plane_bond_and_face_shortest_repeat_degrees": 19.2, "k_mesh": [3, 2, 1], "crystals": ["Pd₂Si is indexed in P-62m, with a = 6.460 Å, c = 3.479 Å, as DFT relaxed it. It started from the Crystallography Open Database's entry 9017376, which PET-MAD relaxed first.", "Al₃Sc is indexed in Pm-3m, with a = 4.079 Å, as DFT relaxed it. It started from the Materials Project's entry mp-2121, which PET-MAD relaxed first."], "structure_relaxed_by_PET_MAD": {"cell_angstrom": [[-6.143, -7.239, 0.0], [8.532, -7.239, 0.0], [0.0, 0.0, 28.348]], "elements": ["Si", "Si", "Pd", "Pd", "Pd", "Pd", "Pd", "Pd", "Pd", "Pd", "Pd", "Pd", "Pd", "Pd", "Si", "Si", "Si", "Si", "Si", "Si", "Pd", "Pd", "Pd", "Pd", "Pd", "Pd", "Pd", "Pd", "Pd", "Pd", "Pd", "Pd", "Si", "Si", "Si", "Si", "Si", "Si", "Pd", "Pd", "Pd", "Pd", "Pd", "Pd", "Pd", "Pd", "Pd", "Pd", "Pd", "Pd", "Si", "Si", "Si", "Si", "Si", "Si", "Pd", "Pd", "Pd", "Pd", "Pd", "Pd", "Pd", "Pd", "Pd", "Pd", "Pd", "Pd", "Si", "Si", "Si", "Si", "Al", "Al", "Al", "Al", "Al", "Al", "Al", "Al", "Al", "Al", "Al", "Al", "Sc", "Sc", "Sc", "Sc", "Al", "Al", "Al", "Al", "Al", "Al", "Al", "Al", "Al", "Al", "Al", "Al", "Sc", "Sc", "Sc", "Sc", "Al", "Al", "Al", "Al", "Al", "Al", "Al", "Al", "Al", "Al", "Al", "Al", "Sc", "Sc", "Sc", "Sc", "Al", "Al", "Al", "Al", "Al", "Al", "Al", "Al", "Al", "Al", "Al", "Al", "Sc", "Sc", "Sc", "Sc"], "positions_angstrom": [[-1.521, -1.811, 5.525], [-0.327, -9.05, 5.525], [-0.013, -0.024, 5.5], [1.182, -7.264, 5.5], [4.132, -12.404, 5.972], [2.937, -5.165, 5.972], [4.693, -9.538, 5.963], [-2.645, -9.538, 5.963], [-1.629, -4.176, 5.966], [-0.435, -11.416, 5.966], [-1.396, -6.992, 6.527], [5.941, -6.992, 6.527], [1.877, -9.752, 6.533], [0.682, -2.513, 6.533], [0.464, -5.203, 6.469], [1.658, -12.442, 6.469], [3.345, -7.63, 6.421], [-3.992, -7.63, 6.421], [-3.29, -3.886, 7.716], [4.047, -3.886, 7.716], [-1.73, -2.042, 7.933], [-0.535, -9.281, 7.933], [2.422, -14.372, 8.315], [1.227, -7.132, 8.315], [2.915, -11.584, 8.343], [1.72, -4.345, 8.343], [-3.389, -6.259, 8.31], [3.948, -6.259, 8.31], [-1.059, -4.653, 8.727], [0.136, -11.892, 8.727], [4.114, -9.042, 8.727], [-3.224, -9.042, 8.727], [6.058, -7.273, 8.978], [-1.279, -7.273, 8.978], [0.37, -2.446, 8.978], [1.565, -9.686, 8.978], [-5.001, -5.897, 10.074], [2.353, -5.872, 10.115], [-3.428, -4.036, 10.363], [3.937, -4.004, 10.272], [-1.625, -1.901, 10.78], [-0.433, -9.146, 10.796], [0.034, -6.33, 10.741], [7.345, -6.335, 10.773], [2.269, -8.227, 10.725], [1.074, -1.018, 10.763], [2.299, -10.996, 11.053], [1.203, -3.788, 11.072], [-2.706, -6.751, 11.036], [4.59, -6.664, 11.056], [4.447, -9.185, 11.33], [-2.917, -9.243, 11.396], [-1.262, -4.34, 11.33], [-0.124, -11.617, 11.4], [-0.471, -0.549, 12.677], [0.663, -7.863, 12.631], [-5.02, -5.914, 12.481], [2.233, -6.021, 12.617], [5.236, -11.077, 13.492], [4.02, -3.853, 13.284], [5.757, -8.26, 13.26], [-1.606, -8.296, 13.332], [-0.587, -2.894, 13.262], [0.569, -10.167, 13.337], [2.989, -8.704, 13.4], [-4.379, -8.537, 13.526], [-0.525, -5.694, 13.411], [0.83, -12.941, 13.518], [2.742, -11.166, 13.496], [1.53, -3.948, 13.524], [-2.93, -6.312, 13.487], [4.396, -6.327, 13.513], [-0.123, -19.563, 15.719], [0.761, -14.202, 15.676], [4.067, -23.215, 15.63], [5.055, -17.768, 15.667], [-2.267, -17.745, 15.713], [7.187, -19.583, 15.669], [1.982, -21.449, 15.641], [2.883, -16.002, 15.672], [0.312, -16.884, 15.418], [1.214, -11.461, 15.655], [4.545, -20.534, 15.367], [5.52, -15.103, 15.653], [3.405, -13.236, 15.512], [-1.848, -15.054, 15.839], [7.63, -16.902, 15.768], [2.462, -18.71, 15.851], [3.924, -14.765, 18.049], [-1.273, -16.611, 18.104], [8.191, -18.411, 18.1], [2.991, -20.23, 18.114], [1.814, -12.978, 18.047], [5.108, -22.028, 18.113], [6.055, -16.599, 18.1], [0.838, -18.405, 18.108], [4.385, -12.084, 18.054], [-0.794, -13.873, 18.105], [8.662, -15.694, 18.101], [3.465, -17.484, 18.107], [1.314, -15.704, 18.072], [2.257, -10.253, 18.11], [5.576, -19.326, 18.075], [6.539, -13.886, 18.11], [2.817, -11.769, 20.493], [6.145, -20.818, 20.493], [7.083, -15.389, 20.493], [1.879, -17.199, 20.493], [4.95, -13.579, 20.493], [-0.254, -15.389, 20.493], [9.216, -17.199, 20.493], [4.012, -19.008, 20.493], [2.348, -14.484, 20.493], [-2.856, -16.294, 20.493], [6.614, -18.104, 20.493], [1.41, -19.913, 20.493], [-0.723, -18.104, 20.493], [0.215, -12.674, 20.493], [3.543, -21.723, 20.493], [4.481, -16.294, 20.493], [-0.168, -19.612, 22.848], [0.77, -14.182, 22.848], [4.098, -23.232, 22.848], [5.036, -17.802, 22.848], [-2.301, -17.802, 22.848], [7.169, -19.612, 22.848], [1.965, -21.422, 22.848], [2.903, -15.992, 22.848], [0.301, -16.897, 22.848], [1.239, -11.468, 22.848], [4.567, -20.517, 22.848], [5.505, -15.087, 22.848], [3.372, -13.277, 22.848], [-1.832, -15.087, 22.848], [7.638, -16.897, 22.848], [2.434, -18.707, 22.848]]}, "structure_relaxed_by_DFT": {"cell_angstrom": [[-6.143, -7.239, 0.0], [8.532, -7.239, 0.0], [0.0, 0.0, 28.348]], "elements": ["Si", "Si", "Pd", "Pd", "Pd", "Pd", "Pd", "Pd", "Pd", "Pd", "Pd", "Pd", "Pd", "Pd", "Si", "Si", "Si", "Si", "Si", "Si", "Pd", "Pd", "Pd", "Pd", "Pd", "Pd", "Pd", "Pd", "Pd", "Pd", "Pd", "Pd", "Si", "Si", "Si", "Si", "Si", "Si", "Pd", "Pd", "Pd", "Pd", "Pd", "Pd", "Pd", "Pd", "Pd", "Pd", "Pd", "Pd", "Si", "Si", "Si", "Si", "Si", "Si", "Pd", "Pd", "Pd", "Pd", "Pd", "Pd", "Pd", "Pd", "Pd", "Pd", "Pd", "Pd", "Si", "Si", "Si", "Si", "Al", "Al", "Al", "Al", "Al", "Al", "Al", "Al", "Al", "Al", "Al", "Al", "Sc", "Sc", "Sc", "Sc", "Al", "Al", "Al", "Al", "Al", "Al", "Al", "Al", "Al", "Al", "Al", "Al", "Sc", "Sc", "Sc", "Sc", "Al", "Al", "Al", "Al", "Al", "Al", "Al", "Al", "Al", "Al", "Al", "Al", "Sc", "Sc", "Sc", "Sc", "Al", "Al", "Al", "Al", "Al", "Al", "Al", "Al", "Al", "Al", "Al", "Al", "Sc", "Sc", "Sc", "Sc"], "positions_angstrom": [[-1.521, -1.811, 5.525], [-0.327, -9.05, 5.525], [-0.013, -0.024, 5.5], [1.182, -7.264, 5.5], [4.132, -12.404, 5.972], [2.937, -5.165, 5.972], [4.693, -9.538, 5.963], [-2.645, -9.538, 5.963], [-1.629, -4.176, 5.966], [-0.435, -11.416, 5.966], [-1.396, -6.992, 6.527], [5.941, -6.992, 6.527], [1.877, -9.752, 6.533], [0.682, -2.513, 6.533], [0.464, -5.203, 6.469], [1.658, -12.442, 6.469], [3.345, -7.63, 6.421], [-3.992, -7.63, 6.421], [-3.29, -3.886, 7.716], [4.047, -3.886, 7.716], [-1.73, -2.042, 7.933], [-0.535, -9.281, 7.933], [2.422, -14.372, 8.315], [1.227, -7.132, 8.315], [2.915, -11.584, 8.343], [1.72, -4.345, 8.343], [-3.389, -6.259, 8.31], [3.948, -6.259, 8.31], [-1.059, -4.653, 8.727], [0.136, -11.892, 8.727], [4.114, -9.042, 8.727], [-3.224, -9.042, 8.727], [6.058, -7.273, 8.978], [-1.279, -7.273, 8.978], [0.37, -2.446, 8.978], [1.565, -9.686, 8.978], [-4.996, -5.893, 10.061], [2.361, -5.866, 10.096], [-3.404, -4.014, 10.341], [3.953, -3.992, 10.24], [-1.61, -1.88, 10.774], [-0.421, -9.128, 10.784], [0.046, -6.317, 10.725], [7.352, -6.323, 10.772], [2.276, -8.216, 10.712], [1.081, -1.012, 10.765], [2.317, -10.992, 11.021], [1.211, -3.779, 11.053], [-2.701, -6.746, 11.001], [4.598, -6.668, 11.031], [4.462, -9.162, 11.279], [-2.902, -9.224, 11.328], [-1.235, -4.313, 11.282], [-0.102, -11.598, 11.333], [-0.456, -0.531, 12.689], [0.672, -7.852, 12.593], [-5.024, -5.922, 12.451], [2.236, -6.02, 12.588], [5.248, -11.091, 13.509], [4.05, -3.834, 13.233], [5.762, -8.251, 13.231], [-1.586, -8.289, 13.282], [-0.57, -2.884, 13.233], [0.584, -10.148, 13.284], [3.001, -8.727, 13.352], [-4.344, -8.596, 13.502], [-0.558, -5.688, 13.36], [0.773, -12.916, 13.493], [2.741, -11.186, 13.451], [1.544, -3.961, 13.477], [-2.952, -6.334, 13.446], [4.389, -6.32, 13.464], [-0.105, -19.587, 15.64], [0.779, -14.215, 15.607], [4.076, -23.228, 15.561], [5.066, -17.78, 15.579], [-2.282, -17.74, 15.635], [7.184, -19.582, 15.583], [1.98, -21.448, 15.571], [2.873, -15.991, 15.605], [0.315, -16.886, 15.386], [1.248, -11.46, 15.595], [4.546, -20.543, 15.34], [5.522, -15.078, 15.595], [3.418, -13.232, 15.436], [-1.842, -15.054, 15.753], [7.638, -16.904, 15.635], [2.47, -18.712, 15.763], [3.924, -14.771, 17.968], [-1.268, -16.611, 18.01], [8.191, -18.413, 17.997], [2.985, -20.226, 18.022], [1.812, -12.98, 17.968], [5.116, -22.034, 18.021], [6.056, -16.6, 17.997], [0.842, -18.401, 18.014], [4.388, -12.084, 17.972], [-0.793, -13.87, 18.008], [8.656, -15.703, 18.003], [3.469, -17.484, 18.01], [1.315, -15.705, 17.969], [2.264, -10.263, 18.001], [5.572, -19.333, 17.954], [6.531, -13.882, 18.002], [2.817, -11.772, 20.387], [6.144, -20.822, 20.387], [7.083, -15.392, 20.387], [1.878, -17.202, 20.387], [4.95, -13.582, 20.387], [-0.255, -15.392, 20.387], [9.216, -17.202, 20.387], [4.012, -19.012, 20.387], [2.348, -14.487, 20.387], [-2.857, -16.297, 20.387], [6.614, -18.107, 20.387], [1.409, -19.917, 20.387], [-0.724, -18.107, 20.387], [0.215, -12.677, 20.387], [3.542, -21.727, 20.387], [4.481, -16.297, 20.387], [-0.169, -19.615, 22.743], [0.769, -14.186, 22.743], [4.097, -23.235, 22.743], [5.035, -17.805, 22.743], [-2.302, -17.805, 22.743], [7.168, -19.615, 22.743], [1.964, -21.425, 22.743], [2.902, -15.995, 22.743], [0.3, -16.9, 22.743], [1.238, -11.471, 22.743], [4.566, -20.52, 22.743], [5.504, -15.09, 22.743], [3.371, -13.281, 22.743], [-1.833, -15.09, 22.743], [7.637, -16.9, 22.743], [2.433, -18.71, 22.743]]}, "notes_on_the_results": {"warnings": ["By PET-MAD's energies of known phases, these two would react, by 0.27 eV an atom. This is their contact before any new phase has grown."]}, "run_times": ["search of a film's placings with PET-MAD (136 atoms): 96 s on 16 vCPUs (Intel Xeon).", "r²SCAN+rVV10 relaxation of a slab, 5 runs (64 to 136 atoms): 56 to 1,715 s each on 16 vCPUs (AMD EPYC, Intel Xeon)."]}